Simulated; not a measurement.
{"formula": "AgSbF6", "space_group": "Fm-3m", "property": "band gap", "method": {"name": "HSE06, without phonons or spin–orbit coupling, but for the values that name the coupling", "program": "dft", "known_error": "In our tests on 80 compounds of Cu or Ag, HSE06 missed the measured gap by 0.35 eV on average, and was usually too narrow."}, "notes": ["The change that spin–orbit coupling makes to the gap is from HSE06 made self-consistent with it."], "caution": "The crystal's structure or ground state is in some doubt; see the notes after the results.", "values": {"band_gap_eV": 3.56, "gap_type": "direct", "valence_top_at": "Γ", "conduction_bottom_at": "Γ", "least_direct_gap_eV": 3.56, "band_gap_with_spin_orbit_eV": 3.48, "least_direct_gap_with_spin_orbit_eV": 3.48}, "structure": {"cell": {"a": 8.64}, "sites": [["Ag", "4a", 0, 0, 0], ["Sb", "4b", 0.5, 0.5, 0.5], ["F", "24e", 0.2802, 0, 0]], "relaxed_in": "r²SCAN", "starting_structure": "a calculated one from the Open Quantum Materials Database"}, "ground_state": {"method": "r²SCAN", "program": "dft", "energy_above_hull_meV_per_atom": 19, "band_gap_eV": 2.2, "band_gap_with_spin_orbit_eV": 2.12, "magnetic_order": "none"}, "notes_on_the_results": {"notes": ["The valence bands are as high at X, to within 0.01 eV.", "The remaining notes are on the crystal's structure and ground state.", "The crystal lies 19 meV per atom above another structure of this formula, a measured one (COD 1509330) in space group Ia-3."]}, "run_times": {"this_property": ["HSE06 single point (8 atoms, 4×4×4 k-mesh): 10 s on 16 vCPUs (AMD EPYC).", "HSE06 single point with band energies (8 atoms, 3×3×3 k-mesh, bands at 1 k-point): 6 s on 16 vCPUs (AMD EPYC).", "HSE06+SOC single point with band energies (8 atoms, 3×3×3 k-mesh, bands at 1 k-point): 20 s on 16 vCPUs (AMD EPYC).", "Together these used 9.6 vCPU-minutes."]}}